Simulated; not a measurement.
{"formula": "Fe5Co3", "space_group": "P4/mmm", "property": "optical response and colour of a metal", "method": {"name": "r²SCAN", "program": "dft", "known_error": "In our tests on 21 metals, its reflectance near 633 nm missed the measured one by 4 percentage points in the median, but by 19 to 28 in copper, TiN and AuAl₂, and in an earlier test by 38 in VN."}, "notes": ["The spectrum is that of independent particles, without local fields or spin–orbit coupling. The free electrons' damping isn't calculated, but taken as 0.1 eV. The transitions between bands are smeared by 0.1 eV, and their lifetimes, which would smooth peaks and dips, are left out.", "A reflectance is a flat surface's at normal incidence, and the colour is that of its mirror reflection in daylight. They and ε are means over polarisations. The film is free-standing and has that mean ε, and the sunlight is AM1.5G. The sphere is far smaller than the wavelength, and a value for a range is a mean over photon energy. The dip is the lowest clear local minimum from 390 to 750 nm, and its place is only rough.", "These are the figures of the magnetic order that is given, and can change much with that order. The plasma energy and colour can be far off if the moments are false.", "The lowest plasmon is taken as the first energy at which ε₁ rises through zero with an ε₂ under 2, or under 5 if that zero is sharp. The strongest peak of energy loss can lie far higher.", "The remaining notes are on the crystal's structure and ground state.", "r²SCAN puts the magnetic metals Cr, Fe and Co too low in energy beside many of their compounds, so one that has been made can seem unstable, most of all where that element is among its competing phases.", "r²SCAN can give a metal moments that are too large, or that the real one lacks, and can choose the wrong order."], "structure": {"cell": {"a": 2.83, "c": 11.454}, "sites": [["Fe", "1a", 0, 0, 0], ["Fe", "2g", 0, 0, 0.2472], ["Fe", "2h", 0.5, 0.5, 0.3772], ["Co", "1b", 0, 0, 0.5], ["Co", "2h", 0.5, 0.5, 0.1237]], "relaxed_in": "r²SCAN", "starting_structure": "a calculated one from the Alexandria database"}, "values": {"unscreened_plasma_energy_of_free_electrons_eV": 6.7, "least_unscreened_plasma_energy_over_polarisations_eV": 6.53, "polarisation_of_plasmon_and_onset": "none, as they are those of the mean ε", "lowest_plasmon_eV": 6.91, "interband_onset_eV": null, "reflectance_percent": {"450 nm": 50, "550 nm": 51, "633 nm": 54, "650 nm": 54}, "permittivity_at_633_nm": {"ε1": -1.8, "ε2": 17}, "dip_in_reflectance": {"wavelength_nm": 490, "reflectance_percent": 49}, "interband_ε2": {"0.5 eV": 22, "0.75 eV": 15, "1 eV": 19, "1.25 eV": 21, "1.5 eV": 20, "2 eV": 17, "3 eV": 18, "5 eV": 4.8}, "plasmonic_quality_−ε1/ε2_at_633_nm": 0.1, "colour_CIELAB": {"L*": 77, "a*": 2, "b*": 1, "C*": 3}, "sunlight_absorbed_by_an_opaque_piece_percent": 38, "daylight_through_a_10_nm_film_percent": 26, "width_of_hyperbolic_range_eV": 0.0, "absorption_of_a_small_sphere_in_water_um2_per_um3": {"400 to 700 nm": 14, "700 to 1350 nm": 6.0}, "mean_interband_ε2_from_800_to_2500_nm": 19}, "ground_state": {"method": "r²SCAN", "program": "dft", "energy_above_hull_meV_per_atom": 2, "magnetic_order": "ferromagnetic"}, "notes_on_the_results": {"notes": ["The free electrons' plasma energy is 6.70 eV (6.8 across c and 6.5 along c). The mean ε₁ first rises through zero at 2.28 eV, but with an ε₂ of 17 that is too damped to count as a plasmon. The lowest zero that is sharp, or has little loss, is the plasmon at 6.91 eV. By axis, the lowest plasmons are: 6.93 eV (a zero at 2.32 eV is too damped) across c and 6.88 eV (a zero at 2.02 eV is too damped) along c.", "Up to 8 eV, the mean ε₂ of the transitions between bands has local peaks of 21 at 1.2 eV, 20 at 3.5 eV and 6.9 at 7.6 eV. It is already over 1 at 0.3 eV, the lowest energy that is looked at, so no onset is given. A clear window, in which it stays under 1 just above the plasmon, is looked for only where the plasmon lies under 5 eV.", "The absorption of a small sphere of it in water has no strong, clear peak between 0.5 and 5 eV, but rises to 98 μm² per μm³ by 5 eV. The sphere's plasmon needs ε₁ near −3.5 and a small ε₂.", "From 2.03 eV to 2.31 eV, ε₁ is negative for one polarisation and positive for another, and that is the widest of several such stretches. But to count as hyperbolic it has to be larger in size than ε₂ in both, and no such range is 0.05 eV wide. Within that stretch it comes nearest at 2.26 eV, where ε is −0.37 + 16i across c and 0.38 + 18i along c."]}, "run_times": {"this_property": ["r²SCAN single point with independent-particle optics (8 atoms, 864 k-points, 432-point k-mesh for the optics, 151 bands, k·p interpolation between the k-points, spin-polarised): 3.0 min on 4 vCPUs (Intel Xeon)."]}}